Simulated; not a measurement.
{"formula": "SrMn4S8", "space_group": "R-3m", "property": "band gap", "method": {"name": "HSE06, without phonons or spin–orbit coupling", "program": "dft", "known_error": "In our tests HSE06 left no gap in two magnets that are measured to have one of about 1 eV or more."}, "notes": ["The calculation keeps the crystal's symmetry, so it could miss a gap that needs orbitals or charges to order, or atoms to pair.", "The remaining notes are on the crystal's structure and ground state.", "Without a U, r²SCAN can turn an insulating sulfide or selenide with moments into a metal, as r²SCAN did GaV₄S₈ in our tests, though most such metals had no gap in HSE06 either.", "r²SCAN can give a metal moments that are too large, or that the real one lacks, and can choose the wrong order."], "caution": "The crystal's structure or ground state is in some doubt; see the notes after the results.", "values": {"band_gap_eV": 0.0}, "structure": {"cell": {"a": 6.92, "c": 21.363}, "sites": [["Sr", "3a", 0, 0, 0], ["Mn", "3b", 0, 0, 0.5], ["Mn", "9d", 0.5, 0, 0.5], ["S", "6c", 0, 0, 0.2275], ["S", "18h", 0.1715, 0.8285, 0.5614]], "relaxed_in": "r²SCAN", "starting_structure": "a calculated one, made by putting other elements into a structure from the Materials Project or the Crystallography Open Database and relaxing it with the learned potential PET-OMat"}, "ground_state": {"method": "r²SCAN", "program": "dft", "energy_above_hull_meV_per_atom": 35, "band_gap_eV": 0.0, "magnetic_order": "ferrimagnetic", "kind_of_order_is_decided_in_this_method": false}, "notes_on_the_results": {"notes": ["It isn't counted as a half-metal in HSE06: the majority spin has a gap of 0.40 eV, but the Fermi level lies at or beyond its upper edge.", "The remaining notes are on the crystal's structure and ground state.", "The magnetic order is undecided, since the lowest states are too close to rank with confidence.", "The Mn ions lie on a symmetry axis and, by a rough count from the net moment, may have their d level partly filled. Uniform strains that split it led to no clearly lower state, but no run started from a Jahn–Teller distortion that alternates from ion to ion. So r²SCAN could have missed a gap that needs such a distortion, or an order of the orbitals or charges."]}, "run_times": {"this_property": ["HSE06 single point (13 atoms, 4×4×4 k-mesh, spin-polarised): 38 s on 16 vCPUs (AMD EPYC).", "HSE06 single point (13 atoms, 4×4×4 k-mesh, spin-polarised): 36 s on 32 vCPUs (AMD EPYC).", "PBEsol+U single point, 6 runs (13 atoms, 16 k-points, spin-polarised): 7 to 14 s each on 4 vCPUs (AMD EPYC), summing to 58 s.", "PBEsol+U search for the lowest filling of the orbitals (13 atoms, 16 k-points, spin-polarised, light settings): 13 s on 4 vCPUs (AMD EPYC).", "Together these used 34 vCPU-minutes."]}}